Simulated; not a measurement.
{"formula": "Li2AuNpO6", "space_group": "C2/m", "property": "electric field gradients and quadrupole couplings", "method": {"name": "r²SCAN", "program": "dft", "known_error": "These runs use's own PAW data, which differ from the ground state's."}, "notes": ["The gradients are for atoms at rest. Vzz is the tensor's principal value of largest size. A coupling is the size of eQVzz/h, for the isotope's tabulated quadrupole moment Q (Stone, IAEA, INDC(NDS)-0833, 2021). A site's number counts its element's sites in the structure's order.", "Spin–orbit coupling is left out, which can move the gradients at and beside Au and Np. In our tests it moved some heavy elements' by next to nothing, and Bi's in Bi₂Se₃ by over half.", "The remaining notes are on the crystal's structure and ground state.", "Where empty 5f levels set the gap, that in r²SCAN can be far narrower than a hybrid functional's, and we haven't tested it against measurement.", "With spin–orbit coupling a gap in r²SCAN is usually too narrow, so it needn't be nearer the real one than the gap without."], "values": {"sites": {"Li": {"Vzz_1e21_V_per_m2": 0.122, "asymmetry": 0.07, "isotope": "7Li", "quadrupole_coupling_size_MHz": 0.118, "highest_NQR_line_MHz": 0.059}, "Au": {"Vzz_1e21_V_per_m2": 11.9, "asymmetry": 0.55, "Vzz_axis": "at 89° to its shortest bond (to O)", "isotope": "197Au", "quadrupole_coupling_size_MHz": 157, "highest_NQR_line_MHz": 82.4}, "Np": {"Vzz_1e21_V_per_m2": null}, "O1": {"Vzz_1e21_V_per_m2": 3.29, "asymmetry": 0.09, "isotope": "17O", "quadrupole_coupling_size_MHz": 2.03, "highest_NQR_line_MHz": 0.609}, "O2": {"Vzz_1e21_V_per_m2": 11.2, "asymmetry": 0.31, "isotope": "17O", "quadrupole_coupling_size_MHz": 6.91, "highest_NQR_line_MHz": 2.04}}}, "structure": {"cell": {"a": 10.044, "b": 5.486, "c": 4.953, "beta": 112.61}, "sites": [["Li", "4i", 0.2593, 0, 0.8696], ["Au", "2a", 0, 0, 0], ["Np", "2d", 0, 0.5, 0.5], ["O", "4i", 0.332, 0, 0.5552], ["O", "8j", 0.0979, 0.2411, 0.8418]], "relaxed_in": "r²SCAN", "starting_structure": "a calculated one from the Alexandria database"}, "ground_state": {"method": "r²SCAN", "program": "dft", "energy_above_hull_meV_per_atom": 28, "magnetic_order": "none"}, "notes_on_the_results": {"notes": ["In 10²¹ V/m², Vzz comes out as +123 (asymmetry 0.37) at Np. That isn't given as a value, since the f shell may be partly filled, and this calculation can't be relied on for which of its orbitals are filled.", "By Löwdin's projections in the DFT code, Au's d orbitals hold 8.96 electrons, and dxy + dx²−y² − (dxz + dyz)/2 − dz² is −0.70, with z along the axis of Vzz. These counts move charge from anions to cations, so they compare only between sites with like neighbours, and to about 0.03 electron. A positive imbalance makes Vzz more positive, but uneven p orbitals, which aren't counted, often outweigh it.", "The gradient at Au is less sure than the known error says. Those of linear gold(I) were 11 to 38% too small, and those of square-planar gold(III) up to 1.9 mm/s off, most of all where the measured one is near zero."]}, "run_times": {"this_property": ["r²SCAN single point with electric field gradients (10 atoms, 336 k-points): 32 s on 4 vCPUs (Intel Xeon).", "r²SCAN single point (10 atoms, 336 k-points): 45 s on 4 vCPUs (Intel Xeon).", "Together these used 5.1 vCPU-minutes."]}}